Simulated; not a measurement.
{"formula": "Cs2Cu2PaSe4", "space_group": "C2/m", "property": "magnetic ground state among collinear orders", "method": {"name": "r²SCAN+rVV10", "program": "dft", "known_error": "On compounds of Ce, Yb and the actinides in our tests, it told rightly whether a magnet has a net moment or is an antiferromagnet in 29 of 41, and gave moments to 30 of 43 that have no magnetic order. Its competing phases and elements may have used any of our builds. Put on one zero, their energies agreed within 0.13 meV per atom in nine of ten, but about one magnetic run in fifty ended in another state."}, "notes": ["The moments are spins alone, and a site's is that within a sphere whose radius is about 0.4 of its atom's shortest bond.", "The values with spin–orbit coupling rest on a further run, with no atom moved and the spins started along c. All the others leave it out.", "Few compounds of Pa have been made, so a missing competing phase is likelier than usual.", "A partly filled 5f shell has several states in r²SCAN, and a calculation can end in one that is up to 0.1 eV per atom above the lowest, with another gap and another ranking of the magnetic orders.", "The moments on protactinium are the spins alone, without the orbital moment, which opposes the spin and is usually as large or larger. The real moments on protactinium, and their order, may be quite different, or they may vanish.", "r²SCAN puts the filled 5f levels of protactinium too high and the empty ones too low, so the real gap may be much wider than r²SCAN's.", "With spin–orbit coupling a gap in r²SCAN+rVV10 is usually too narrow, so it needn't be nearer the real one than the gap without."], "caution": "Some of these results are doubtful; see the notes after them.", "structure": {"cell": {"a": 15.107, "b": 4.172, "c": 8.346, "beta": 108.11}, "sites": [["Cs", "4i", 0.1406, 0, 0.5619], ["Cu", "4i", 0.3226, 0, 0.0153], ["Pa", "2a", 0, 0, 0], ["Se", "4i", 0.1968, 0, 0.1552], ["Se", "4i", 0.4783, 0, 0.2252]], "relaxed_in": "r²SCAN+rVV10", "starting_structure": "a calculated one from the Alexandria database"}, "values": {"magnetic_order": "antiferromagnetic", "kind_of_order_is_decided_in_this_method": true, "net_moment_μB_per_formula_unit": 0.0, "site_moments_μB": {"Pa": [0.98, -0.98]}, "with_spin_orbit": {"sizes_of_spin_moments_μB": {"Pa": 0.9}}, "without_it_on_the_same_k_points": {"sizes_of_spin_moments_μB": {"Pa": 0.98}}}, "ground_state": {"method": "r²SCAN+rVV10", "program": "dft", "energy_above_hull_meV_per_atom": 0}, "notes_on_the_results": {"notes": ["By their coarse meshes of k-points, the list's energies can be several meV off.", "Spins are opposed in all of the Pa–Pa pairs at 4.17 Å. The spins form alternating (110) layers, 4.0 Å apart.", "This is the lowest state found from nine collinear starts. The list's distances and energies, per Pa, are from rougher runs with fewer k-points, on the structure relaxed from parallel spins. With the two compared states relaxed and with the full k-points, this state lies 12.4 meV per Pa below parallel spins. The order that is lowest in the list ends 9.2 meV per Pa above this one. The list leaves out further states, from +1.6 up. In the list, the states at −1.5 and 0 are metals.", "This order ends lower than in the list, after a relaxation that strains the crystal by up to 2.4% and shifts atoms by up to 0.04 Å.", "The ground state's band edges weren't searched for again with spin–orbit coupling, so its gap with that may be too wide."]}}